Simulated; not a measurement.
{"fragment": "SiH2Br2", "formula": "SiH2Br2", "face": "tetragonal WSi₂(112)", "about": "Part of a network of reactions for the thermal atomic layer deposition of WSi2 on itself. The slab was cut from the crystal at rev-vdW-DF2's lattice (a = 3.226, c = 7.858 Å), and is 8.4 Å thick, with its lowest 57% of atoms held and Si outermost. In rev-vdW-DF2 it had the lowest surface energy of 19 endings of 9 low-index faces that aren't polar, each in its smallest cell, at chemical potentials midway between those of the film's equilibria with its two neighbouring solids. In rev-vdW-DF2's tests of this slab with Cl, CO and an adatom, a finer k-mesh than the energies' moved an energy of adsorption by up to 0.005 eV (0.3%), a wider cell (where the site was the same) by 0.04 eV (2.4%), and more held layers by 0.09 eV (5.5%), where the percentages are of those energies' mean size. Its outer atoms shift off their symmetric places, in patterns that lie within 0.02 eV a cell of one another. The film is taken to be this form of the crystal, though it may grow in another, or be amorphous.", "method": "Plane-wave PAW DFT. rev-vdW-DF2 made the structures and vibrations, from starts that learned potentials proposed, and r²SCAN+rVV10, optB88-vdW and RPBE are single points on those structures. optB88-vdW is close kin to rev-vdW-DF2, so their agreement shows little, and RPBE has no dispersion, so it binds large fragments too weakly. A star marks what is adsorbed. Each fragment is alone in its cell on a clean face, where a film that grows is crowded and rough. Energies are electronic, with no zero-point energy unless they say so. The slab is W24Si60, with its lowest 48 atoms held, in a cell of 1.24 nm² by 25 Å, with a dipole correction. Its k-mesh is 2×2 shifted for structures and 3×3 for energies, which are extrapolated from a Gaussian smearing of 0.2 eV. Each energy had a search for lower electronic states. rev-vdW-DF2's also tested for a magnet, and the other methods have spin only where it found one. Free molecules and solids were relaxed in rev-vdW-DF2 too, in cells and meshes of their own, and each method has one cutoff for them and the slab. Atoms count as bonded within 1.22 times the sum of their covalent radii plus 0.1 Å, and hollows of different stacking aren't told apart. Wavenumbers are with the slab held still, so by the reduced mass the stretch of a bond to one of its atoms is too low, by up to about half where that atom is much the lighter.", "search": "The learned potential PET-MAD relaxed 112 starts, which were made by bringing the free molecule down onto the face, so a form that lies behind a barrier isn't among them. It then tried 64 changes to the lowest. Another learned potential relaxed 144 more starts. DFT relaxed 5 of the proposed structures.", "known_errors": ["Against 9 binding energies of H, O and small molecules on Ru, Rh and Ir, derived from measurements, the mean absolute error was 0.33 eV (29% of the mean size) in rev-vdW-DF2, 0.49 (43%) in r²SCAN+rVV10, 0.33 (29%) in optB88-vdW and 0.29 (25%) in RPBE. In rev-vdW-DF2, all of them were too strong. RPBE's error is mostly that of NH₃ and two alkanes, which it binds too weakly or not at all. In rev-vdW-DF2, 7 differences between them of over 0.2 eV (0.61 on average) were 25% off, and 100% had the right sign. So rev-vdW-DF2 missed our pass mark (0.2 eV and 25%, with differences under 50% off and 85% right in sign). Trends between faces are barely tested. No measured case had a halogen, a precursor or a large ligand, or was on Mo or a compound.", "A random 75 early fragments were searched again, about three times as hard and from another seed. In rev-vdW-DF2 that found a state over 0.1 eV lower (3% of a mean formation energy) in 6 of them, by at most 0.8 eV. The larger ones among them had had about 50 to 65 starts on PET-MAD, where later ones have 112."], "adsorption_energy_eV": {"reaction": "SiH2Br2(g) → SiH2Br2*", "rev-vdW-DF2": -0.47, "r²SCAN+rVV10": -0.49, "optB88-vdW": -0.54, "RPBE": 0.19, "range": "0.73 eV, 173% of their mean size (0.07 eV without RPBE)", "signs": "differ, but only by RPBE's"}, "formation_energy_eV": {"reaction": "2 HBr(g) + SiH4(g) → SiH2Br2* + 2 H2(g)", "rev-vdW-DF2": -1.99, "r²SCAN+rVV10": -2.08, "optB88-vdW": -2.11, "RPBE": -1.19, "range": "0.92 eV, 50% of their mean size (0.12 eV without RPBE)", "signs": "agree"}, "desorption": {"about": "Whole, by detailed balance with an ideal gas, assuming that every collision sticks with no barrier, on 15 sites a nm². It may react sooner. The adsorbate's atoms vibrate harmonically on a rigid slab, with imaginary modes and those under 50 cm⁻¹ raised to that, which understates the entropy of what is loosely bound.", "°C": [200, 300, 400], "rev-vdW-DF2_zero_point_change_on_adsorbing_eV": 0.01, "free_energy_of_adsorption_at_10_Pa_eV": {"rev-vdW-DF2": [0.77, 1.01, 1.25], "r²SCAN+rVV10": [0.75, 0.99, 1.23], "optB88-vdW": [0.69, 0.94, 1.18]}, "log10_rate_constant_per_s": {"rev-vdW-DF2": [12.0, 12.6, 13.1], "r²SCAN+rVV10": [11.8, 12.5, 12.9], "optB88-vdW": [11.2, 12.0, 12.5], "range": [0.8, 0.6, 0.6]}, "unbound_at_this_structure_or_too_weakly_bound_for_a_rate_in": ["RPBE"]}, "in_rev-vdW-DF2": {"bonded": "no bond to the slab", "bonds_to_the_slab_Å": "none, and the nearest contact is 2.85 Å", "own_bonds_Å": {"Br1–Si2": 2.23, "Si2–H3": 1.49, "Si2–H4": 1.48, "Si2–Br5": 2.24}, "bader_charge_e": -0.01, "bader_charges_e": {"Br1": -0.66, "Si2": 2.56, "H3": -0.63, "H4": -0.62, "Br5": -0.65}, "work_function_eV": {"clean": 4.63, "with_it": 4.43}, "largest_move_of_a_slab_atom_Å": 0.07, "wavenumbers_cm-1": "9 15 20 33 35 83 113 369 428 511 648 781 878 2163 2204", "poses_and_their_eV_above_it_on_the_structures_mesh": [["no bond to the slab", 0.0], ["no bond to the slab", 0.02]], "structure_Å": "Br1 0.00 0.00 3.34; Si2 -2.20 -0.29 3.11; H3 -2.61 0.21 1.77; H4 -2.87 0.38 4.24; Br5 -2.71 -2.47 3.23"}, "run_times": ["a search for a fragment's poses with the learned potential PET-MAD (89 atoms): 363 s on 16 vCPUs (AMD EPYC).", "relaxations with a learned potential, and not DFT (89 atoms): 17 s on one shared H100.", "rev-vdW-DF2 relaxation of a slab, 6 runs (84 to 89 atoms): 26 to 320 s each on 16 vCPUs (AMD EPYC, Intel Xeon).", "rev-vdW-DF2 single point on a slab, with a search for lower electronic states, 3 runs (84 to 89 atoms): 16 to 290 s each on 16 vCPUs (AMD EPYC).", "r²SCAN+rVV10 single point on a slab, with a search for lower electronic states, 2 runs (84 to 89 atoms): 82 to 253 s each on 16 vCPUs (AMD EPYC, Intel Xeon).", "optB88-vdW single point on a slab, with a search for lower electronic states, 2 runs (84 to 89 atoms): 29 to 31 s each on 16 vCPUs (AMD EPYC).", "RPBE single point on a slab, with a search for lower electronic states, 2 runs (84 to 89 atoms): 19 to 29 s each on 16 vCPUs (AMD EPYC).", "rev-vdW-DF2 force constants of an adsorbate by finite differences in the DFT code (89 atoms): 296 s on 16 vCPUs (AMD EPYC)."]}